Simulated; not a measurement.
{"material": "amorphous SiO₂/largely crystalline HfO₂ with an oxide layer of 75% Dy and 25% Sr", "family": "dipole layers between amorphous silica and largely crystalline hafnia", "design": {"dopant": "Dy", "codopant": "Sr", "share": 25}, "added_cations_1e14_per_cm2": {"Dy": 5.44, "Sr": 1.81}, "method": "Learned potentials made this structure. NEP89 quenched the two films, and PET-MAD relaxed them, and then, with every mass set to 25 u, melted the middle of the stack at 5000 K, held it at 3200 K for 4.5 ps, cooled it to 1400 K in 9 ps and then to 100 K, and relaxed it. r²SCAN in our DFT code at 500 eV (PAW, Γ point, dipole correction) then relaxed it for up to 12 steps, towards 0.12 eV/Å. Atoms tagged 0 stayed where the potentials put them, and those tagged 2 moved as one body. The undoped stacks' and crystalline oxides' values were calculated beforehand in our DFT code, with the same PAW files. A threshold shift is the vacuum step of a blank, which is the same stack with a layer of HfO₂, less this stack's. The learned potential is poor for open 4f shells, so it melted Y in place of Dy, and only the DFT relaxation tells the two apart. There Dy is trivalent, with its 4f electrons held in the core, so their levels are left out of the gap.", "check_against_measurements": "This method missed its check: for six elements, differences between mean shifts were 0.32 V off, where 0.25 was allowed and predicting no change gives 0.44. That supports a large change's direction, and not its size. The other quantities are unchecked. Measured with Dy alone, in other stacks: about −0.25 V from a 1 nm cap, of which an unknown share reached the interface (Van Elshocht et al., Journal of Vacuum Science and Technology B 27, 209, 2009). Measured with Sr alone, in other stacks: the most negative of five caps of unknown dose (Kirsch et al., Applied Physics Letters, 2008), whose shifts were 0.25 to 0.6 V in size (Sivasubramani et al., VLSI Symposium 2007).", "limits": "There is no silicon channel, gate metal or fixed charge, and the layer was put at the interface by hand. The potentials have no explicit long-range electrostatics. PET-MAD's energies favour large dipoles more than r²SCAN's do, so it probably exaggerates differences between layers. The slab's free faces can set its gap. The melt's height is fixed by an assumed volume for each oxide, which the added thickness mostly repeats.", "note": "This is one small glass. Its step scatters from glass to glass by 0.6 to 1.2 V, depending on the layer, so only the mean of many is a prediction. A state's shares are as our DFT code divides it among the atoms, and another division would give other shares.", "caution": "Some of these results are doubtful; see the notes after them.", "zero_of_the_shifts": "The blank only adds HfO₂ to HfO₂, which should shift nothing, yet its vacuum step lies 0.26 ± 0.05 V from that of the stack with no layer, for an unknown cause. So the zero of these shifts is unsure by about that much, and those from the blank were mostly more negative than the measured ones.", "threshold_shift_of_all_cells_V": {"mean": -0.654, "standard_error": 0.077, "cells": 128, "mean_from_the_stack_with_no_layer": -0.39}, "r2SCAN": {"vacuum_step_hafnia_less_silica_eV": -0.503, "slab_gap_eV": 4.006, "highest_filled_state_shares": {"O": 0.96, "Si": 0.0, "Hf": 0.04, "Dy": 0.0, "Sr": 0.0}, "lowest_empty_state_shares": {"O": 0.65, "Si": 0.18, "Hf": 0.03, "Dy": 0.07, "Sr": 0.06}, "threshold_shift_V": -0.495, "largest_force_left_eV_per_angstrom": 0.357, "dopants": {"Dy": {"effective_coordination_number": 5.27, "oxygen_bond_angstrom": 2.234, "share_of_its_oxygens_on_Si": 0.52, "share_of_its_oxygens_on_Hf": 0.59}, "Sr": {"effective_coordination_number": 4.33, "oxygen_bond_angstrom": 2.504, "share_of_its_oxygens_on_Si": 0.7, "share_of_its_oxygens_on_Hf": 0.3}}, "Si_O_Si_bridges": 39, "oxygens_on_one_Si": 18, "O_O_bonds": 0}, "structure_from_the_learned_potentials": {"cell_angstrom": [10.5, 10.5, 29.0], "elements": "O O Si Si Si Si O Si O O O Si O O O O O O O O Si Si Si Si O O O O O O O Si O O O O O O Si O Si O O O Si Si Si Si O O Si Si Si O O O Si O O O O O O Si Si Si O O O O O O Hf O O O Hf O Hf O O Hf Hf O Hf O O O O Hf O Hf Hf O O O O O O O O O O O O O O O O Hf O O Hf Hf O Hf O O O O Hf Hf Hf O Hf Hf Hf Hf O O O O O O Hf O O O O Hf Hf O O Hf Dy O Dy O Sr O O Sr O Dy O Dy O Dy O O Dy O O", "tags": "0100001111100111010100100100001000100110110110111110111110110001001100001121112222212221222111221122212121111112122221121212122112112221121121211111111111111111111", "positions_angstrom": [[1.488, 1.186, 6.837], [5.478, 3.613, 12.014], [5.208, 3.607, 6.181], [2.001, 6.512, 8.402], [0.108, 1.765, 7.531], [2.524, 10.424, 6.611], [10.345, 3.41, 11.531], [7.583, 0.24, 12.191], [4.167, 1.429, 12.316], [2.786, 3.251, 10.982], [10.003, 6.01, 10.97], [10.142, 4.735, 7.831], [2.964, 9.984, 8.13], [7.641, 9.655, 10.924], [4.314, 9.932, 10.444], [5.311, 7.53, 14.909], [0.076, 7.246, 5.037], [4.238, 10.31, 18.554], [6.92, 10.474, 6.049], [6.49, 10.285, 13.236], [5.449, 0.636, 6.383], [6.545, 5.991, 6.322], [1.072, 6.956, 13.73], [3.738, 6.014, 6.046], [5.057, 3.62, 7.797], [6.639, 3.589, 9.626], [7.717, 6.801, 5.566], [5.443, 2.107, 5.704], [2.614, 6.814, 5.213], [1.752, 9.341, 5.679], [1.828, 7.121, 9.931], [5.653, 4.68, 8.86], [9.348, 0.839, 7.022], [1.266, 7.563, 7.406], [8.148, 7.898, 17.783], [9.539, 5.99, 7.01], [3.376, 6.123, 7.631], [8.369, 6.921, 15.336], [9.447, 4.506, 10.786], [9.103, 8.836, 6.152], [3.5, 0.058, 11.77], [0.91, 2.096, 9.123], [10.342, 3.314, 7.051], [9.523, 0.468, 9.665], [6.824, 3.269, 11.172], [9.23, 7.217, 5.966], [3.95, 3.044, 12.187], [5.733, 9.602, 18.378], [4.761, 5.443, 9.951], [9.259, 4.347, 9.169], [2.294, 2.056, 9.994], [4.172, 0.146, 9.008], [0.362, 7.35, 10.771], [9.887, 8.429, 10.06], [9.071, 0.417, 12.812], [2.049, 0.72, 11.098], [3.131, 1.425, 16.37], [7.96, 9.428, 8.246], [3.632, 1.661, 9.25], [7.313, 1.758, 11.492], [6.523, 4.466, 5.755], [3.907, 4.44, 5.618], [3.986, 0.092, 5.863], [8.719, 9.59, 9.703], [1.427, 7.761, 5.789], [8.323, 10.082, 6.82], [0.708, 8.012, 14.885], [0.969, 7.691, 12.242], [5.176, 6.732, 5.856], [1.083, 5.178, 8.442], [6.45, 5.825, 7.973], [5.37, 0.556, 8.003], [7.305, 1.746, 19.814], [3.489, 9.419, 12.86], [7.473, 4.275, 22.14], [0.439, 0.321, 18.463], [3.951, 1.57, 19.792], [2.178, 5.606, 20.191], [7.473, 8.056, 23.519], [0.478, 6.809, 21.938], [3.973, 4.281, 22.15], [5.724, 5.392, 22.424], [3.971, 8.059, 23.525], [9.279, 8.126, 20.152], [5.723, 0.148, 22.432], [0.473, 4.28, 22.15], [9.223, 1.51, 23.912], [3.962, 5.225, 18.478], [2.222, 1.515, 23.92], [3.973, 2.811, 23.543], [5.723, 1.512, 23.91], [0.43, 6.885, 19.801], [7.686, 6.91, 19.786], [2.588, 6.422, 14.005], [2.223, 9.207, 23.956], [2.223, 3.96, 23.963], [2.257, 2.879, 20.024], [7.059, 0.12, 18.488], [9.219, 3.955, 23.961], [0.476, 9.534, 22.14], [3.965, 1.562, 21.957], [5.811, 8.22, 19.319], [2.222, 6.765, 23.903], [0.572, 2.838, 18.055], [7.472, 1.557, 21.954], [7.359, 2.996, 18.089], [9.503, 3.404, 16.093], [7.704, 5.508, 18.252], [5.84, 5.74, 20.16], [9.837, 8.052, 16.287], [9.46, 9.929, 16.329], [3.961, 6.81, 21.939], [0.47, 1.767, 19.881], [0.475, 8.057, 23.524], [5.725, 9.203, 23.951], [2.223, 0.153, 22.437], [7.473, 9.53, 22.133], [3.374, 7.788, 17.864], [9.224, 5.637, 20.334], [3.971, 9.534, 22.14], [2.203, 9.485, 18.518], [0.473, 2.81, 23.544], [5.937, 4.482, 18.465], [9.224, 6.76, 23.892], [2.116, 4.233, 18.459], [9.223, 5.391, 22.424], [2.223, 5.397, 22.428], [3.858, 6.896, 19.705], [9.219, 2.894, 19.772], [5.726, 3.957, 23.962], [9.118, 0.528, 20.362], [2.252, 0.321, 20.213], [5.721, 6.763, 23.89], [0.475, 1.562, 21.957], [7.473, 2.808, 23.54], [2.185, 8.107, 20.06], [5.684, 0.54, 20.437], [9.222, 9.2, 23.95], [2.262, 0.05, 16.716], [9.247, 4.015, 18.075], [9.224, 0.147, 22.433], [2.307, 4.82, 16.457], [7.471, 6.804, 21.936], [6.712, 7.237, 16.374], [5.01, 9.754, 14.609], [0.346, 5.404, 18.328], [1.656, 4.142, 14.591], [0.483, 8.178, 18.012], [3.88, 6.715, 11.727], [5.846, 9.091, 16.814], [0.141, 5.62, 13.84], [8.492, 4.734, 14.286], [5.69, 5.528, 16.624], [10.326, 1.29, 11.391], [5.492, 2.947, 19.759], [9.088, 9.685, 18.693], [3.388, 2.335, 17.752], [3.665, 6.455, 16.132], [1.929, 2.143, 15.448], [4.433, 1.086, 15.543], [0.157, 1.312, 16.432], [8.002, 4.358, 11.651], [3.372, 3.857, 13.403]]}, "structure_after_r2SCAN": {"cell_angstrom": [10.5, 10.5, 29.0], "elements": "O O Si Si Si Si O Si O O O Si O O O O O O O O Si Si Si Si O O O O O O O Si O O O O O O Si O Si O O O Si Si Si Si O O Si Si Si O O O Si O O O O O O Si Si Si O O O O O O Hf O O O Hf O Hf O O Hf Hf O Hf O O O O Hf O Hf Hf O O O O O O O O O O O O O O O O Hf O O Hf Hf O Hf O O O O Hf Hf Hf O Hf Hf Hf Hf O O O O O O Hf O O O O Hf Hf O O Hf Dy O Dy O Sr O O Sr O Dy O Dy O Dy O O Dy O O", "tags": "0100001111100111010100100100001000100110110110111110111110110001001100001121112222212221222111221122212121111112122221121212122112112221121121211111111111111111111", "positions_angstrom": [[1.488, 1.186, 6.837], [5.53, 3.482, 11.951], [5.208, 3.607, 6.181], [2.001, 6.512, 8.402], [0.108, 1.765, 7.531], [2.524, 10.424, 6.611], [10.414, 3.364, 11.605], [7.514, 0.206, 12.187], [4.026, 1.461, 12.285], [2.734, 3.257, 10.911], [10.133, 5.89, 10.81], [10.142, 4.735, 7.831], [2.964, 9.984, 8.13], [7.719, 9.553, 10.991], [4.333, 9.983, 10.448], [4.655, 7.5, 14.278], [0.076, 7.246, 5.037], [3.19, 10.34, 17.95], [6.92, 10.474, 6.049], [6.307, 10.322, 13.121], [5.449, 0.636, 6.383], [6.545, 5.991, 6.322], [0.437, 6.98, 13.439], [3.738, 6.014, 6.046], [5.057, 3.62, 7.797], [6.656, 3.53, 9.519], [7.717, 6.801, 5.566], [5.443, 2.107, 5.704], [2.614, 6.814, 5.213], [1.752, 9.341, 5.679], [1.799, 7.163, 9.917], [5.653, 4.68, 8.86], [9.348, 0.839, 7.022], [1.266, 7.563, 7.406], [7.227, 7.904, 17.21], [9.539, 5.99, 7.01], [3.376, 6.123, 7.631], [7.545, 6.862, 14.832], [9.515, 4.418, 10.749], [9.103, 8.836, 6.152], [3.385, 0.102, 11.674], [0.842, 2.104, 9.09], [10.342, 3.314, 7.051], [9.606, 0.337, 9.774], [6.84, 3.162, 11.04], [9.23, 7.217, 5.966], [3.931, 3.093, 12.1], [4.69, 9.626, 17.903], [4.801, 5.389, 10.005], [9.287, 4.237, 9.148], [2.238, 2.065, 9.922], [4.172, 0.146, 9.008], [0.26, 7.346, 10.595], [9.741, 8.226, 9.728], [8.93, 0.504, 12.965], [1.976, 0.722, 10.98], [2.149, 1.436, 15.757], [7.96, 9.428, 8.246], [3.59, 1.662, 9.202], [7.348, 1.657, 11.336], [6.523, 4.466, 5.755], [3.907, 4.44, 5.618], [3.986, 0.092, 5.863], [8.715, 9.516, 9.691], [1.427, 7.761, 5.789], [8.323, 10.082, 6.82], [0.152, 7.888, 14.734], [0.398, 7.942, 12.09], [5.176, 6.732, 5.856], [1.083, 5.178, 8.442], [6.45, 5.825, 7.973], [5.37, 0.556, 8.003], [6.255, 1.771, 19.224], [3.211, 9.42, 12.692], [6.391, 4.334, 21.528], [-0.622, 0.419, 17.83], [2.885, 1.633, 19.174], [1.094, 5.667, 19.565], [6.392, 8.115, 22.907], [-0.603, 6.869, 21.326], [2.892, 4.34, 21.538], [4.642, 5.451, 21.811], [2.89, 8.118, 22.913], [8.209, 8.195, 19.586], [4.642, 0.207, 21.82], [-0.608, 4.339, 21.537], [8.142, 1.57, 23.3], [2.894, 5.318, 17.853], [1.141, 1.574, 23.307], [2.892, 2.87, 22.931], [4.642, 1.572, 23.298], [-0.629, 6.953, 19.211], [6.635, 6.979, 19.21], [1.957, 6.39, 13.516], [1.142, 9.267, 23.344], [1.142, 4.019, 23.35], [1.22, 2.954, 19.375], [6.01, 0.156, 17.86], [8.138, 4.015, 23.349], [-0.605, 9.593, 21.528], [2.884, 1.621, 21.344], [4.786, 8.282, 18.876], [1.14, 6.824, 23.291], [-0.464, 2.919, 17.435], [6.39, 1.617, 21.342], [6.297, 3.068, 17.593], [8.324, 3.264, 15.65], [6.594, 5.6, 17.605], [4.773, 5.768, 19.567], [8.949, 8.028, 15.776], [8.522, 9.888, 15.727], [2.88, 6.869, 21.327], [-0.554, 1.836, 19.257], [-0.606, 8.117, 22.912], [4.644, 9.262, 23.339], [1.142, 0.212, 21.825], [6.392, 9.589, 21.521], [2.316, 7.858, 17.334], [8.156, 5.674, 19.689], [2.89, 9.594, 21.528], [1.152, 9.55, 17.944], [-0.608, 2.87, 22.932], [4.846, 4.516, 17.9], [8.143, 6.82, 23.279], [1.045, 4.302, 17.773], [8.142, 5.45, 21.811], [1.141, 5.457, 21.816], [2.77, 6.951, 19.149], [8.2, 2.949, 19.205], [4.645, 4.016, 23.35], [8.034, 0.587, 19.748], [1.177, 0.391, 19.603], [4.64, 6.822, 23.278], [-0.606, 1.622, 21.345], [6.392, 2.868, 22.928], [1.131, 8.187, 19.515], [4.626, 0.545, 19.799], [8.14, 9.26, 23.337], [1.201, 0.144, 16.133], [8.189, 4.054, 17.539], [8.143, 0.206, 21.82], [1.377, 4.807, 15.774], [6.39, 6.863, 21.324], [5.858, 7.094, 15.878], [4.634, 9.843, 14.369], [-0.717, 5.508, 17.652], [1.212, 4.142, 13.74], [-0.544, 8.278, 17.529], [3.924, 6.726, 12.013], [4.85, 8.917, 16.394], [-0.489, 5.647, 13.466], [7.793, 4.706, 13.9], [4.661, 5.48, 16.031], [10.309, 1.195, 11.518], [4.397, 2.98, 19.184], [8.06, 9.745, 18.079], [2.35, 2.388, 17.114], [2.74, 6.497, 15.672], [1.039, 2.147, 14.683], [3.517, 1.032, 15.079], [-0.854, 1.343, 15.748], [8.037, 4.235, 11.501], [3.37, 4.071, 13.214]]}, "notes_on_the_results": {"known_limit": "Where our DFT code holds a lanthanide's 4f shell in the core, it uses pslibrary's PAW files with an added f projector. That projector was set by agreement with VASP, so a repeat in VASP isn't wholly independent. "}, "run_times": ["melt and quench of 2 cells with the learned potential PET-MAD, 64 runs (163 atoms): 3,008 to 5,317 s each on 4 vCPUs (AMD EPYC, Intel Xeon).", "r²SCAN relaxation in our DFT code, 128 runs (163 atoms): 132 to 800 s each on 16 vCPUs (AMD EPYC, Intel Xeon).", "HSE06 single point in our DFT code, 4 runs (163 atoms): 485 to 1,202 s each on 16 vCPUs (AMD EPYC, Intel Xeon)."]}